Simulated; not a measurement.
{"formula": "K2UMoO6", "space_group": "I4/mmm", "property": "refractive index and optical absorption", "method": {"name": "r²SCAN+U by independent particles, moved to HSE06's gap, without excitons, local fields, phonons or spin–orbit coupling", "program": "dft", "known_error": "We have no test on magnets, and in our tests on 54 other crystals with direct gaps over 1.2 eV, it missed the refractive index measured below the gap by 3% on average."}, "notes": ["In a magnet one shift for all transitions is crude, and those within an ion's own shell, which colour many such crystals, are missing. With uranium, spin–orbit coupling could lower the edge by anything from almost nothing to about 1.2 eV, and no value from this spectrum is corrected for that. If p, d or f levels of uranium form a band edge, spin–orbit coupling mixes them, which can brighten a weak or forbidden transition, though not one that parity forbids, and can shrink the spread between polarisations. r²SCAN+U misplaces the f levels of uranium, so the transitions from or to them are unreliable.", "Spin–orbit coupling, which is left out, may change the gap and this spectrum.", "The onsets share the error of HSE06's gap. In our one test on a magnet of a 4d or 5d metal HSE06's gap was about 2 eV wider than the measured one, and in 44 magnetic insulators of 3d metals it missed by 0.7 eV on average.", "The remaining notes are on the crystal's structure and ground state.", "The gap in r²SCAN+U may be too narrow, but a U on Mo or W can also open a gap in a crystal that is really a metal.", "r²SCAN+U can choose the wrong magnetic order, or give one to a crystal that really has none.", "With a U, an order of the d orbitals can distort a crystal far more than it really does."], "caution": "Some of these results are doubtful; see the notes after them.", "structure": {"cell": {"a": 5.83, "c": 8.268}, "sites": [["K", "4d", 0, 0.5, 0.25], ["U", "2a", 0, 0, 0], ["Mo", "2b", 0, 0, 0.5], ["O", "4e", 0, 0, 0.246], ["O", "8h", 0.2572, 0.2572, 0]], "relaxed_in": "r²SCAN+U (U = 1 eV on uranium and 2.7 eV on Mo)", "starting_structure": "a calculated one from the Alexandria database"}, "values": {"refractive_index_at_long_wavelengths": 2.48, "electronic_permittivity": 6.15, "refractive_index_at_589_nm": 1.77, "refractive_index_at_589_nm_by_polarisation": {"across c": 1.23, "along c": 2.84}, "abbe_number": null, "onset_of_direct_absorption_at_1_per_μm_eV": 1.62, "onset_above_band_gap_eV": 0.38, "onset_of_direct_absorption_at_10_per_μm_eV": 1.79, "direct_absorption_at_589_nm_per_μm": 18, "efficiency_of_an_ideal_solar_cell_0.5_μm_thick_by_direct_absorption_percent": 22.2}, "ground_state": {"method": "r²SCAN+U", "program": "dft", "energy_above_hull_meV_per_atom": 77, "magnetic_order": "antiferromagnetic"}, "notes_on_the_results": {"notes": ["Every transition is moved up by 0.22 eV, which makes the least direct gap 1.28 eV, as in HSE06. The band gap in HSE06 is 1.24 eV, and without phonons nothing is absorbed between the two.", "The transition across r²SCAN+U's least direct gap is forbidden or nearly so: its Kane energy 2|p|²/m is under 0.01 eV. The first transition at that point whose mean Kane energy is 1 eV or more lies 2.77 eV higher.", "Direct absorption that is under 1 per μm, but can still matter in a thick piece, begins at the least direct gap of 1.28 eV.", "Some polarisation reaches 1 per μm at 1.58 eV, and at 1.71 eV all of them do, a spread of 0.12 eV. By axis, it is first reached at 1.71 eV across c and 1.58 eV along c.", "Up to 8 eV, the mean ε₂, smoothed by 0.1 eV, has 5 peaks, of which the lowest in energy and the most prominent are 7.6 at 1.9 eV, 3.7 at 3.6 eV, 5.2 at 4.3 eV and 4.4 at 6.2 eV.", "Light of 589 nm lies above the direct gap, so the index there is the real part of a complex one, which we haven't tested and which can change fast with the wavelength. The mean index doesn't rise from 656 nm to 486, where it is 3.53 and 2.28, so it has no Abbe number.", "The mean indices, the absorption, its onsets and the efficiency are from n and k averaged over the three principal polarisations, whose permittivities are the eigenvalues of the complex tensor. The electronic permittivity is the mean of those eigenvalues in the static limit, and so needn't be the mean index squared. At 589 nm the three polarisations have indices of 1.23, 1.23 and 2.84, and coefficients 4πk/λ of 21, 21 and 12 per μm. Where the polarisations differ much, a real film or powder can be far from their mean, depending on its grains' size and orientation.", "Sunlight (AM1.5G) offers 38.0 mA/cm² above the band gap of 1.24 eV, of which a film 500 nm thick on a mirror, with no reflection at its front, absorbs 25.8. With only the radiative loss of a perfect absorber with that gap, a film's efficiency would be 22.2%.", "HSE06 can hold up moments and open a false gap in a compound of a 4d or 5d metal that is really a metal, as many ruthenates and molybdates are.", "The remaining notes are on the crystal's structure and ground state.", "The crystal's structure is within 0.1 Å of space group Fm-3m.", "The crystal's relaxation began in space group Fm-3m with 10 atoms in the primitive cell, and didn't keep that symmetry."]}, "run_times": {"this_property": ["HSE06 single point with band energies, 2 runs (20 atoms, 24 k-points, bands at 6 k-points, spin-polarised): 5.8 to 8.9 min each on 16 vCPUs (Intel Xeon).", "PBEsol+U single point, 2 runs (20 atoms, 8 k-points, spin-polarised): 16 s each on 4 vCPUs (Intel Xeon).", "PBEsol+U search for the lowest filling of the orbitals (20 atoms, 8 k-points, spin-polarised, light settings): 74 s on 4 vCPUs (Intel Xeon).", "r²SCAN+U single point with independent-particle optics, 2 runs (20 atoms, 150 k-points, spin-polarised): 44 s (1 k-point for the optics, 60 empty bands) and 18 min (95 empty bands, k·p interpolation between the k-points) on 16 vCPUs (AMD EPYC).", "Together these used 9.0 vCPU-hours."]}}